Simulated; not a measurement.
{"formula": "La4SbS3", "space_group": "Pmmm", "property": "relaxed structure and formation energy", "method": {"name": "r²SCAN+rVV10", "program": "dft"}, "notes": ["A learned potential took the relaxation's first steps, and DFT finished it. No distortion of lower symmetry was looked for, except any that an order of spins or orbitals brings, so the crystal may be unstable against one.", "The values with spin–orbit coupling rest on a further run, with no atom moved. All the others leave it out.", "The hull is built from a list of measured and predicted phases of these elements, in the same method. Most of those were relaxed by a learned potential and then loosely by DFT, which in a few left the potential's cell as it was.", "The states at the Fermi level are averaged over about 0.1 eV.", "A label such as La1 counts that element's sites, in the structure's order.", "The formation energy is relative to double hcp La, rhombohedral Sb and orthorhombic S₈.", "Our list of phases has no other structure of this formula, so none was compared."], "structure": {"cell": {"a": 4.263, "b": 6.077, "c": 8.56}, "sites": [["La", "1a", 0, 0, 0], ["La", "1c", 0, 0, 0.5], ["La", "2t", 0.5, 0.5, 0.2694], ["Sb", "1e", 0, 0.5, 0], ["S", "1g", 0, 0.5, 0.5], ["S", "2s", 0.5, 0, 0.2532]], "relaxed_in": "r²SCAN+rVV10", "before_relaxation": {"source": "a calculated one from the Alexandria database", "space_group": "Pmmm", "cell": {"a": 4.267, "b": 6.084, "c": 8.606}, "sites": [["La", "1a", 0, 0, 0], ["La", "1c", 0, 0, 0.5], ["La", "2t", 0.5, 0.5, 0.2693], ["Sb", "1e", 0, 0.5, 0], ["S", "1g", 0, 0.5, 0.5], ["S", "2s", 0.5, 0, 0.2539]]}}, "values": {"formation_energy_eV_per_atom": -2.167, "energy_above_hull_meV_per_atom": 62, "cohesive_energy_eV_per_atom": 5.79, "band_gap_eV": 0.0, "states_at_fermi_level_per_eV_per_atom": 0.52, "unenhanced_sommerfeld_coefficient_mJ_per_K2_per_mol_of_atoms": 1.23, "density_g_per_cm3": 5.79, "volume_Å3_per_atom": 27.72, "magnetic_order": "none", "formation_energy_with_spin_orbit_eV_per_atom": -2.169, "band_gap_with_spin_orbit_eV": 0.0, "states_at_fermi_level_with_spin_orbit_per_eV_per_atom": 0.52, "dimensions_of_bonding": 3, "is_polar": false, "nearest_neighbours_Å": {"La–S": 2.91, "La–Sb": 3.04}, "neighbours": {"La1": "2 Sb at 3.04 Å and 4 S at 3.04 Å", "La2": "6 S (4 at 3.00 and 2 at 3.04 Å) [LaS₆ octahedron]", "La3": "4 S (2 at 2.91 and 2 at 3.04 Å), 2 Sb at 3.14 Å and 1 La at 3.95 Å [LaS₄, with angles of 92, 94 and 175°]", "Sb": "6 La (2 at 3.04 and 4 at 3.14 Å) [octahedron, angles 85 to 95°]", "S1": "6 La (4 at 2.91 and 2 at 3.04 Å)", "S2": "6 La (2 at 3.00 and 4 at 3.04 Å)"}, "lowest_mixture_of_other_formulas": [{"formula": "LaS", "space_group": "Fm-3m", "share_of_atoms": 0.75, "formation_energy_eV_per_atom": -2.466, "structure_is_from": "the Materials Project"}, {"formula": "LaSb", "space_group": "Fm-3m", "share_of_atoms": 0.25, "formation_energy_eV_per_atom": -1.52, "structure_is_from": "the Materials Project"}], "energy_above_that_mixture_meV_per_atom": 62}, "notes_on_the_results": {"notes": ["Through its 4 S, La1 shares edges with 4 La, and corners with 12 La (La–S–La 92 to 179°). Through its 6 S, La2 shares edges with 12 La, and corners with 6 La (La–S–La 179 to 180°). Through its 4 S, La3 shares edges with 5 La, and corners with 10 La (La–S–La 92 to 180°). That count leaves out Sb.", "No lower state came from starting with parallel or opposed spins."], "on_the_method": {"known_error": "On compounds with a large volume per atom in our tests, it missed measured formation enthalpies by 0.06 eV per atom and volumes by 1.7% on average. Its competing phases and elements may have used any of our builds. Put on one zero, their energies agreed within 0.13 meV per atom in nine of ten, but about one magnetic run in fifty ended in another state."}}, "run_times": {"relaxation_and_ground_state": ["The learned potential PET-MAD, first guess at the structure, which DFT may not use (8 atoms): 25 s on 4 vCPUs (AMD EPYC).", "r²SCAN+rVV10 single point, 9 runs (8 atoms): from 10 s (140 k-points, light settings) to 30 s (140 k-points, spin-polarised, light settings) on 4 vCPUs (AMD EPYC), summing to 2.6 min.", "r²SCAN+rVV10 single point, 3 runs (16 atoms, spin-polarised, light settings): from 10 s to 11 s (both of those: 72 k-points) on 16 vCPUs (AMD EPYC), summing to 31 s.", "r²SCAN+rVV10 relaxation (8 atoms, 180 k-points, 4 steps): 11 s on 16 vCPUs (AMD EPYC).", "r²SCAN+rVV10 single point with band energies (8 atoms, 210 k-points, bands at 205 k-points): 9 s on 16 vCPUs (AMD EPYC).", "r²SCAN+rVV10 single point with density of states (8 atoms, 108 k-points, 864-point k-mesh for the density of states): 9 s on 16 vCPUs (AMD EPYC).", "r²SCAN+rVV10+SOC single point with density of states (8 atoms, 108 k-points, 864-point k-mesh for the density of states): 31 s on 16 vCPUs (AMD EPYC).", "Together these used 36 vCPU-minutes."]}}